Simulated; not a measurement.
{"film": "amorphous InGaZnO₄", "defect": "an oxygen vacancy", "method": "Plane-wave PAW DFT in VASP 6.6.1, with the potentials In_d, Ga_d_GW, Zn, O and H, at 450 eV, in a periodic amorphous cell of about 72 metal atoms, made self-consistent at the one k-point (¼, ¼, ¼). Each run begins with a rough one in PBEsol, which in a charged cell gives a BRMIX warning, as it starts from neutral atoms. Every run is a single point at a structure that r²SCAN relaxed in our DFT code, in a cell that a learned potential had quenched. A defect's structure is a minimum from a search about one site. It needn't be the lowest there, nor its charge the stable one. The cell has one defect for about 100 O, and a uniform background cancels any charge. Its O are matched to the perfect film's by the least movement, which also names any vacant site, and a distance from the defect is from the nearest of that site and its H. r²SCAN and LAK are meta-GGAs, and HSE06 is a screened hybrid. A shift is a core electron's binding energy, as XPS sees it, less its element's mean in the perfect cell. An initial-state shift has no hole, and is that of the depth of r²SCAN's 1s level, for the metals too. A shift with the hole comes from the cost in total energy of taking an electron from one atom's O 1s, In 3d, Ga 2p or Zn 2p shell and out of the cell, while the valence electrons relax, without spin, and the atoms and the other core electrons are held. That cost less the 1s level's depth is set against its mean over eight O, or two atoms of that metal, drawn at random from the perfect cell, and the difference is added to the initial-state shift. A defect's cell is aligned with the perfect one on the levels of the half of the atoms that lie furthest from the defect. The atoms described are any hydroxyl's O, the nearest metal to any H on metal and, where electrons are trapped, the nearby metal or pair of metals whose spheres gain most s electrons in r²SCAN. Beside an H, those must also match the metals that hold the electrons in our DFT code. If that leaves no O or no metal, the most changed one is added, which is that within 4 Å whose 1s level the defect moves most, up or down. In, Ga and Zn count as bonded to O within 2.65, 2.35 and 2.5 Å, and to H within 2.45, 2.2 and 2.25, and H to O within 1.3.", "film's_making": "The film is modelled by 8 cubic, periodic and stoichiometric cells of 168 atoms, with no surface and no hydrogen of their own. A learned potential cooled each from a melt, at 10 K/ps from 1,900 to 700 K, at no pressure. r²SCAN relaxed the cells to zero pressure, though a cube keeps a shear stress of about 1 GPa, and aged them: it put a vacancy (neutral, and +2) or a proton at each O, or a hydride beside each metal atom, relaxed, undid that and relaxed again, and kept any form that was over 0.04 eV lower with no O–O or metal–metal bond. A wider search can still find lower ones. A sputtered or ALD film isn't made so, and its structure may differ.", "known_errors": "An initial-state shift can have the wrong sign beside a defect: in our first 450 or so defects, r²SCAN's hole added 0.4 to 1.0 eV at a hydroxyl, and took 0.3 to 1.0 eV from a metal with trapped electrons, 0.2 ± 0.1 from a hydride's metal and 0.1 ± 0.2 from an O beside a vacancy. Beside a charged defect that was alone, with no free carriers, the shifts would be roughly 0.2 eV higher for each positive charge and lower for each negative one, which can be 100% of them, and that isn't added. The few drawn atoms leave the zero of the shifts with a hole unsure by about 0.04 eV, or 8% of a shift of 0.5 eV. In five defects' cells, a cutoff of 600 eV or four k-points moved r²SCAN's shifts by at most 0.01 eV, or 2% of their mean size. Between gases, such shifts were within about 5% of those of PySCF with all electrons, though each metal had only two or three gases. No larger cell was tried, and no second code has repeated a film.", "lab_check": "Against hydroxyls' measured O 1s shifts in eight crystalline hydroxides and oxyhydroxides, r²SCAN's were 14% (0.16 eV) off on average, mostly too small, which passes our bar of 25%. LAK's and HSE06's were 12% off. In amorphous InGaZnO₄, ZnGa₂O₄ and ZnAl₂O₄, seven separations of O 1s from a metal's line, less the same in that metal's own oxide, were 92% (0.23 eV) off in r²SCAN, which misses that bar, though the sources themselves scatter by 0.1 to 0.3 eV. The shifts of metal–metal bonds in GaSe and InSe had the right sign and were 33% too small, but are too few for a test. No shift at a vacancy or a hydride was checked.", "series": "XPS shifts: oxygen vacancies in amorphous InGaZnO₄", "cell": {"name": "cell 4, site 122", "atoms_with_no_defect": "In24 Ga24 Zn24 O96", "side_Å": 12.96, "film's_density_g/cm³": 5.84}, "charge": "+2", "metals_about_the_vacant_site_in_the_perfect_film": "In2Zn", "atoms_within_4_Å_of_the_defect_or_described_below,_by_their_numbers_in_this_cell,_xyz_in_Å": "the vacant site: 0.00 0.00 0.00; O 121: 0.07 1.80 0.71; Zn 54: -1.48 1.24 -0.47; In 0: 1.75 0.99 -0.56; O 160: 1.93 -0.34 1.06; In 15: 0.19 -1.16 2.01; O 84: -1.97 -0.30 -1.57; Zn 61: -0.29 -0.83 -2.52; O 82: -1.78 -1.50 1.38; O 132: 1.08 0.53 -2.48; Zn 53: -2.50 -1.81 -0.51; O 90: -0.18 -2.63 -1.85; O 112: 2.32 -2.27 -0.76; O 148: -3.01 1.17 0.96; Zn 59: 0.21 1.86 2.83; O 119: -0.79 0.25 3.33; O 89: -1.41 2.78 -1.59; O 140: 0.31 -3.29 1.23; Ga 36: 0.88 -3.40 -0.53; Ga 24: 0.49 3.61 0.28; O 76: 1.53 3.14 -1.17; Ga 40: 3.39 -1.65 0.74; In 20: -3.10 -0.33 2.47", "about_this_form": ["A wider search in r²SCAN has since found a lower form at this site and charge."], "atoms": [{"line": "O 1s of atom 132", "is": "the most changed O within 4 Å", "neighbours_(and_how_many_O_each_metal_has)": "Ga at 1.87 Å (4 O), Zn at 1.93 Å (4 O), In at 2.08 Å (5 O)", "from_the_defect_Å": 2.76, "in_the_perfect_film": "Ga at 1.82 Å (4 O), Zn at 1.93 Å (4 O), In at 2.11 Å (5 O)", "moved_from_there_Å": 0.19, "initial-state_shift_in_r²SCAN_eV": 0.36, "of_which_the_change_from_the_perfect_film_eV": 0.53, "shift_with_the_hole_eV": {"r²SCAN": 0.37, "LAK": 0.4, "HSE06": 0.4}}, {"line": "Zn 2p of atom 59", "is": "the most changed metal within 4 Å", "neighbours": "O at 1.93, 1.93, 1.96 and 2.12 Å; nearest metal Zn at 2.94 Å", "from_the_defect_Å": 3.39, "in_the_perfect_film": "O at 1.87, 1.90 and 1.91 Å; nearest metal Zn at 2.94 Å", "moved_from_there_Å": 0.15, "initial-state_shift_in_r²SCAN_eV": -0.02, "of_which_the_change_from_the_perfect_film_eV": -0.82, "shift_with_the_hole_eV": {"r²SCAN": -0.07, "LAK": -0.08, "HSE06": -0.07}}], "other_atoms_within_4_Å": {"columns": "the atom (and its neighbours), its distance from the defect in Å, its initial-state shift in r²SCAN, and the change in that from the perfect film, in eV", "rows": ["O 121 (InGaZn2, was GaZn2) 1.94 0.73 0.36", "Zn 54 (4 O) 1.99 0.28 0.53", "In 0 (5 O) 2.08 0.65 0.35", "O 160 (In2Ga, was In3Ga) 2.23 0.44 0.38", "In 15 (5 O, was 6 O) 2.33 0.20 0.33", "O 84 (GaZn3) 2.54 0.06 0.32", "Zn 61 (4 O) 2.67 -0.01 0.36", "O 82 (In2Zn2) 2.70 0.02 0.46", "Zn 53 (4 O) 3.13 -0.30 0.05", "O 90 (GaZn2) 3.22 -0.03 0.15", "O 112 (Ga3) 3.33 0.05 -0.40", "O 148 (In2Zn2) 3.37 0.95 0.36", "O 119 (In2GaZn) 3.43 0.25 -0.12", "O 89 (InZn2) 3.50 -0.53 0.03", "O 140 (In2GaZn) 3.52 0.26 0.14", "Ga 36 (4 O) 3.55 -0.11 -0.06", "Ga 24 (4 O) 3.65 0.25 0.10", "O 76 (InGaZn2) 3.68 0.30 -0.27", "Ga 40 (5 O) 3.84 -0.02 -0.04", "In 20 (5 O) 3.98 0.33 0.23"]}, "initial-state_shifts_in_r²SCAN_of_the_cell's_95_O": {"mean_change_from_the_perfect_film_of_the_12_within_4_Å_eV": 0.16, "greatest_eV": {"here": 1.02, "at_the_same_sites_in_the_perfect_film": 1.13}, "number_over_+0.8_eV": {"here": 3, "at_the_same_sites_in_the_perfect_film": 1}}, "rough_addition_to_the_shifts_beside_the_defect_if_it_were_alone,_with_no_background_or_free_carriers,_as_a_point_charge_in_the_film's_calculated_static_permittivity_eV": 0.39, "mean_seconds_for_one_hole_on_16_vCPUs,_with_the_last_two_starting_from_r²SCAN's_orbitals": {"the start in PBEsol": 236, "r²SCAN": 393, "LAK": 466, "HSE06": 2535}, "run_times": ["r²SCAN ground state, with core levels and field gradients, in VASP, 2 runs (167 to 168 atoms): 789 to 1,881 s each on 16 vCPUs (Intel Xeon).", "single points with a core hole in r²SCAN, then LAK, then HSE06, in VASP, 2 runs (167 atoms): 2,883 to 4,380 s each on 16 vCPUs (AMD EPYC).", "LAK ground state, with core levels and field gradients, in VASP (167 atoms): 971 s on 16 vCPUs (Intel Xeon).", "HSE06 ground state, with core levels and field gradients, in VASP (167 atoms): 2,967 s on 16 vCPUs (AMD EPYC)."]}